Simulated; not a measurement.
{"formula": "ZrTaMn4", "space_group": "R3m", "property": "orbital make-up of the electronic states", "method": {"name": "r²SCAN, with Löwdin's projections of the states", "program": "our DFT code", "known_error": "In our tests on 61 crystals, our DFT code and VASP agreed within 0.05 eV on a centre and 1 point on a share nine times in ten, but another choice of orbitals often changes a share by 10 to 60% of itself, and typically moves a centre by 0.1 eV, or by 0.3 for an early metal's d and 0.7 for a metal's p."}, "notes": ["Our DFT code projects the states on free atoms' orbitals, made orthogonal by Löwdin's method, and our own script averages over energy, so counts and shares are approximate.", "A shell's centre is the mean energy of the middle 80% of its filled states, over all its element's atoms, and its marks are the means around their 10% and 90% points. Its count includes its share of the bonds, so a formally empty shell has one too.", "Energies are from the Fermi level, and states are counted down to −12 eV, or −17 for Zr 4d and Ta 5d. A shell may have gaps between its marks, so its centre is a mean and needn't be a level. Weight in a distant band can pull a mark far out, and the centre too.", "Densities of states are of both spins, and are converged to about 5%, except beside narrow peaks and in dips. Those at the Fermi level are averaged over about 0.1 eV, so beside a steep edge they take in its tail.", "The rest of the states lies in shells that aren't named, such as most elements' outer s, or in no orbital, as between the atoms. Most metals' empty p shells aren't projected on, so their neighbours' counts and shares take in part of that weight.", "These states are calculated without spin–orbit coupling, which would split Ta 5d.", "The remaining notes are on the crystal's structure and ground state.", "r²SCAN can give a metal moments that are too large, or that the real one lacks, and can choose the wrong order.", "r²SCAN's large moments on Mn made several metals' volumes over 5% too large in our tests."], "values": {"filled_shells": {"Zr 4d": {"electrons_per_atom": 3.3, "centre_eV": -2.13, "lower_mark_eV": -4.5, "upper_mark_eV": -0.5}, "Ta 5d": {"electrons_per_atom": 4.1, "centre_eV": -2.04, "lower_mark_eV": -4.2, "upper_mark_eV": -0.5}, "Mn 3d": {"electrons_per_atom": 5.7, "centre_eV": -2.78, "lower_mark_eV": -4.2, "upper_mark_eV": -1.0}}, "states_at_the_fermi_level_per_eV_per_atom": 0.63, "mean_states_per_eV_per_atom_in_ranges_from_the_fermi_level": {"−1.5 to 0 eV": 0.92, "−0.3 to 0 eV": 0.64, "0 to 0.3 eV": 0.84, "0 to 1.5 eV": 1.17}, "shares_at_the_fermi_level_percent": {"Mn 3d": 46, "Ta 5d": 21, "Zr 4d": 16, "the rest": 17}, "states_at_the_fermi_level_per_eV_per_atom_of_its_element": {"Zr 4d": 0.61, "Ta 5d": 0.8, "Mn 3d": 0.43}}, "structure": {"cell": {"a": 5.161, "c": 12.023}, "sites": [["Zr", "3a", 0, 0, 0], ["Ta", "3a", 0, 0, 0.2536], ["Mn", "3a", 0, 0, 0.6268], ["Mn", "9b", 0.1662, 0.8338, 0.4605]], "relaxed_in": "r²SCAN", "starting_structure": "a calculated one from the Alexandria database"}, "ground_state": {"method": "r²SCAN", "program": "our DFT code", "energy_above_hull_meV_per_atom": 68, "magnetic_order": "ferrimagnetic"}, "notes_on_the_results": {"notes": ["Within 1.5 eV of the Fermi level the density of states, per eV and atom and averaged over about 0.1 eV, is highest (1.70) at +0.75 eV. It stays above half of that from +0.18 to +1.43 eV. Within 1.5 eV of the Fermi level it is lowest (0.59) at −0.10 eV.", "The remaining notes are on the crystal's structure and ground state.", "The crystal's relaxation began in space group F-43m with 6 atoms in the primitive cell, and didn't keep that symmetry."]}, "run_times": {"this_property": ["Our DFT code, r²SCAN single point with density of states (6 atoms, 9×9×9 k-mesh, 16×16×16 k-mesh for the density of states, spin-polarised): 52 s on 16 vCPUs (AMD EPYC)."]}}